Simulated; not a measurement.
{"formula": "Mg6Se5S", "space_group": "C2/m", "property": "point defect", "of": {"defect": "Yb on Mg's site", "site": ["Mg", "4i", 0.2573, 0, 0.7463]}, "method": {"name": "r²SCAN supercell at one k-point, searched from several starting structures in PBEsol, corrected for its size, and set against HSE06's band edges", "program": "VASP 6.6.1, with our DFT code for the band edges and the permittivity, and pydefect 0.10.1 for the correction", "known_error": "Levels of a 4f shell weren't checked against measurement, but in r²SCAN Eu's lay 1.1 and 2.9 eV nearer the valence band, in two crystals, than an empirical model of spectra puts them; formation energies were 0.5 eV off for Schottky and Frenkel pairs, nearly all in halides, and a like calculation of neutral oxygen vacancies was 0.8 eV off."}, "notes": ["An electron that might trap itself beside it wasn't sought. Only the nearest neighbours are listed, so longer bonds may be left out.", "The remaining notes are on the crystal's structure and ground state.", "The gap in r²SCAN is typically 20 to 30% too narrow, by our tests."], "caution": "Some of these results are doubtful; see the notes after them.", "values": {"stable_charges": null, "transition_levels": null, "formation_energy_with_fermi_level_at_valence_band_top_eV": null, "formation_energy_with_fermi_level_in_mid_gap_eV": null}, "structure": {"cell": {"a": 6.65, "b": 11.519, "c": 6.648, "beta": 109.47}, "sites": [["Mg", "4i", 0.2573, 0, 0.7463], ["Mg", "8j", 0.2447, 0.3375, 0.7469], ["Se", "2a", 0, 0, 0], ["Se", "4g", 0, 0.3331, 0], ["Se", "4h", 0, 0.1669, 0.5], ["S", "2d", 0, 0.5, 0.5]], "relaxed_in": "r²SCAN", "starting_structure": "a calculated one from the Alexandria database"}, "ground_state": {"method": "r²SCAN", "program": "our DFT code", "energy_above_hull_meV_per_atom": 16, "magnetic_order": "none"}, "notes_on_the_results": {"notes": ["Charges from +2 to −2 were calculated, in a supercell of 48 atoms whose images lie 10.2 Å apart. There, at one mean-value k-point, away from Γ, VASP relaxed 17 defect structures with PBEsol, and then, with r²SCAN, the best at each charge that the defect held. A relaxation stops, often at its first step in the second functional, once it is predicted to gain under 4 meV more in the first or 8 meV in the second, and that gain is counted. One that runs out of steps may have up to 50 meV left. The size correction (after Kumagai and Oba) uses a static permittivity of 17.1 to 17.2 by axis. Of two sites it is on the one that is lowest at a charge of 0, by 0.00 eV in PBEsol. Its other charges were started only there, and on another site its levels may differ.", "The band edges are HSE06's, by our DFT code, 2.8 eV apart. Aligned by the mean electrostatic potential, HSE06's valence-band top lies 0.34 eV below r²SCAN's, and its conduction-band bottom 0.10 eV below r²SCAN's, whose gap is 2.54 eV with the supercell's settings. Unless it is said below, a deep level stays put while those edges move, so its depth changes by that edge's shift.", "The defect's levels aren't settled, since at a charge of +2 and −1 a run didn't finish or didn't settle.", "The study goes on without counting those runs of the defect, so none of the numbers below is settled. That leaves no calculated state at a charge of −1, though one there may be stable. It may lie far lower, so any formation energy below may be far too high, and any charge beyond those that were calculated is a guess. As the Fermi level rises through the gap, the defect's charge goes from +1 to 0. (+1/0) lies 1.36 eV above the valence-band top and 1.42 eV below the conduction-band bottom.", "At a charge of 0, it has 1 S at 2.73 Å and 5 Se at 2.79 to 2.88 Å, where Mg had 1 S at 2.65 Å and 5 Se at 2.71 to 2.77 Å. At a charge of +1, with one unpaired electron and 69% of the atoms' spin on one Yb, it has 1 S at 2.73 Å and 5 Se at 2.78 to 2.81 Å, where Mg had 1 S at 2.65 Å and 5 Se at 2.71 to 2.77 Å.", "Formation energy, not settled: 0.42 eV with the Fermi level in mid-gap (−0.94 eV at the valence-band top and 0.42 eV at the conduction-band bottom), under the conditions of growth that favour the defect most, with chemical potentials, counted from the elements at 0 K, of −1.58 eV for Yb and 0.00 eV for Mg, in equilibrium with solid MgSe from the Materials Project and solid YbSe from the Materials Project. Where the energy is below zero, the defect would form until it had moved the Fermi level. These energies put the crystal 16 meV per atom above its competing phases of other formulas, which is within the functional's error, so it is taken as level with them, which narrows the chemical potentials' range or fixes them.", "At a charge of +1 the defect can capture an electron from the conduction-band bottom, which frees 1.42 eV. Its luminescence isn't settled, since its levels aren't, so these numbers are only for information. The atoms then move, by 1.5 amu^½ Å in mass-weighted distance, and give 0.32 eV to phonons, so the emission peaks at 1.10 eV. Of that relaxation, 0.22 eV is the correction for the cell's size, mostly for the ions' polarisation beyond it. The motion and its forces are only those within the cell. By the forces that set off that motion, the phonons' mean energy is 33 meV, and so the Huang–Rhys factor is 9.7. That makes the band 0.24 eV wide at half its height in the cold, and 0.32 eV at 300 K. The two states' parabolas cross 0.94 eV up, which is the classical barrier to capture without light. Any error in HSE06's gap passes into these energies.", "At a charge of +2 and −1 at least one starting structure didn't settle, or rearranged the whole cell, and is left out. Where Yb has a partly filled d or f shell, its levels are less sure, since r²SCAN misplaces such a shell. Spin–orbit coupling is left out, though it is strong in the f shell of Yb. Not every starting structure settled in the search for a distortion that traps a hole at a charge of 0, so a lower state at a charge of +1 may have been missed."]}, "run_times": {"this_property": ["Our DFT code, r²SCAN single point (12 atoms, 36 k-points): 6 s on 4 vCPUs (AMD EPYC).", "Our DFT code, HSE06 single point with band energies (12 atoms, 36 k-points, bands at 2 k-points): 66 s on 16 vCPUs (AMD EPYC).", "Our DFT code, r²SCAN single point with band energies (12 atoms, 100 k-points, bands at 4 k-points): 13 s on 4 vCPUs (AMD EPYC).", "Our DFT code, r²SCAN DFPT Γ-point phonons, permittivity and Born charges with their ground state (12 atoms, 4×4×4 k-mesh, further k-points of its own for the field's response): 51 s on 16 vCPUs (AMD EPYC).", "pydefect, finite-size charge corrections, 14 runs: 2 to 3 s each on 4 vCPUs, summing to 29 s.", "Its runs, timed or not, include those on the perfect crystal, and any on an element, but not those behind its hull of competing phases."]}}